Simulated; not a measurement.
{"formula": "CoAl3O6", "space_group": "R3", "property": "Pockels effect", "method": {"name": "r²SCAN perturbation theory for χ⁽²⁾ and the Raman tensors, and r²SCAN+U (U = 2.3 eV on Co) for the Born charges and the vibrations at Γ, in a clamped cell at 0 K and at low optical frequency", "program": "The DFT code, with our own scripts for combining those by Veithen, Gonze and Ghosez's formula", "known_error": "In our tests on ten bulk crystals with gaps over 1.5 eV in r²SCAN, a main entry was typically 16% from the measured one and 0.6 to 1.3 times it, but three or four times off against films of AlN and GaN, and other entries were rougher."}, "notes": ["r is in Voigt's notation, with x along a and z along c. Symmetry gives the entries that aren't listed, and all change sign in the inverted crystal.", "Each largest value is over all polarisations of the light and directions of the field. The field's sense, which isn't given, is the one that makes r positive, and its parts' signs follow that.", "A field E changes the refractive index n by −n³rE/2.", "The remaining notes are on the crystal's structure and ground state.", "In a compound of low-spin Fe, Co or Ni without moments, the gap in r²SCAN+U can be too wide as well as too narrow."], "structure": {"cell": {"a": 4.764, "c": 12.998}, "sites": [["Co", "3a", 0, 0, 0], ["Al", "3a", 0, 0, 0.199], ["Al", "3a", 0, 0, 0.4934], ["Al", "3a", 0, 0, 0.6947], ["O", "9b", 0.0267, 0.6692, 0.7626], ["O", "9b", 0.0315, 0.3612, 0.2616]], "relaxed_in": "r²SCAN+U (U = 2.3 eV on Co)", "starting_structure": "a calculated one, made by putting other elements into a structure from the Materials Project or the Crystallography Open Database and relaxing it with the learned potential PET-OMat"}, "values": {"largest_r_pm_per_V": 1.73, "largest_n3r_pm_per_V": 14.6, "largest_n3r_over_the_permittivity_along_the_field_pm_per_V": 1.45, "of_the_largest_r": {"light_polarised": "along c", "field": "along c", "electrons_part_pm_per_V": 2.2, "ions_part_pm_per_V": -0.47, "clamped_permittivity_along_the_field": 10.6, "vibrations_that_give_most": [{"frequency_cm-1": 527, "part_pm_per_V": -0.36, "kinetic_energy": "85% on O and 15% on Al"}, {"frequency_cm-1": 393, "part_pm_per_V": -0.19, "kinetic_energy": "75% on Al and 16% on Co"}, {"frequency_cm-1": 595, "part_pm_per_V": 0.15, "kinetic_energy": "62% on O, 24% on Al and 14% on Co"}]}, "of_the_largest_n3r_over_the_permittivity": {"light_polarised": "at θ = 83° from z and φ = −17° from x", "field": "at θ = 49° from z and φ = −104° from x", "refractive_index": 2.037, "r_pm_per_V": 1.67, "electrons_part_pm_per_V": 0.82, "ions_part_pm_per_V": 0.85, "clamped_permittivity_along_the_field": 9.77, "vibrations_that_give_most": [{"frequency_cm-1": 429, "part_pm_per_V": 0.66, "kinetic_energy": "71% on O, 15% on Co and 14% on Al"}]}, "r_pm_per_V": {"r33": -1.73, "r13": 1.33, "r11": -0.74, "r22": 0.67, "r41": 0.44, "r51": 0.02}, "electrons_parts_pm_per_V": {"r33": -2.2, "r13": -0.03, "r11": -0.72, "r22": 0.93, "r41": 0.0, "r51": -0.03}, "ions_parts_pm_per_V": {"r33": 0.47, "r13": 1.36, "r11": -0.02, "r22": -0.27, "r41": 0.44, "r51": 0.05}, "refractive_indices_for_light_polarised": {"across c": 2.037, "along c": 2.034}}, "ground_state": {"method": "r²SCAN+U", "program": "dft", "energy_above_hull_meV_per_atom": 23, "magnetic_order": "none"}, "notes_on_the_results": {"notes": ["The electrons' response keeps r²SCAN's own gap, which is about 2.5 eV on its k-mesh, though a mesh can miss the band edges. The cell is clamped, as above its acoustic resonances, so the part that a piezoelectric strain adds is left out.", "The product n³r is largest for about the same light and field as r.", "The third order and the refractive indices are calculated without the U, so their gap is usually narrower than the ground state's, and the electrons' response may be too large. With the U the electrons' mean linear susceptibility is 3.02, against 3.15 without it, which by Miller's rule would multiply χ⁽²⁾ by about 0.88. The clamped permittivity has the U, and so can be under n². The tests that give the known error had no crystal that needs a U."]}, "run_times": {"this_property": ["r²SCAN DFPT Raman tensors and χ⁽²⁾ with their ground state (10 atoms, 4×4×4 k-mesh, further k-points of its own for the field's response): 41 s on 16 vCPUs (Intel Xeon).", "r²SCAN+U DFPT Γ-point phonons, permittivity and Born charges with their ground state (10 atoms, 100 k-points, further k-points of its own for the field's response): 19 s on 16 vCPUs (AMD EPYC).", "Together these used 16 vCPU-minutes."]}}